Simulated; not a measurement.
{"formula": "KAu(NO3)4", "space_group": "P2_1/c", "property": "Bader charges", "method": {"name": "r²SCAN, with Bader's analysis of the density", "program": "our DFT code", "known_error": "In our tests on over 100 crystals, our DFT code's and VASP's mean charges of an element differed by 0.01 e in the median, and by about 0.3 e at most, in perchlorates, where our DFT code's match a calculation with all the electrons."}, "notes": ["Sites are numbered by element in the order of the structure's list, and are given only where an element's atoms differ by 0.05 e or more.", "A Bader charge is not an oxidation state: in a salt it's usually smaller, and in an alloy it also counts how the atoms share the space.", "Our own script averages the atoms' charges, and gives any maximum of the density on a bond between two like atoms of a non-metal or metalloid to those atoms.", "The values leave out spin–orbit coupling.", "The remaining notes are on the crystal's structure and ground state.", "In our tests on compounds of Rh, Ir, Pd, Pt or Au with oxygen or a halogen, the gap in r²SCAN was typically 30 to 50% narrower than HSE06's, which may itself be too wide."], "structure": {"cell": {"a": 8.496, "b": 7.068, "c": 10.087, "beta": 120.51}, "sites": [["K", "2a", 0, 0, 0], ["Au", "2d", 0.5, 0, 0.5], ["N", "4e", 0.198, 0.246, 0.336], ["N", "4e", 0.3329, 0.6078, 0.1723], ["O", "4e", 0.0669, 0.1898, 0.7213], ["O", "4e", 0.2331, 0.706, 0.1975], ["O", "4e", 0.2546, 0.2051, 0.9685], ["O", "4e", 0.2851, 0.1064, 0.309], ["O", "4e", 0.3282, 0.6508, 0.0401], ["O", "4e", 0.4304, 0.0199, 0.7519]], "relaxed_in": "r²SCAN", "starting_structure": "a calculated one from the Materials Project"}, "values": {"mean_charges_e": {"K": 0.91, "Au": 1.32, "N": 0.9, "O": -0.49}, "charges_of_unlike_sites_e": {"O1": -0.45, "O2": -0.47, "O3": -0.48, "O4": -0.53, "O5": -0.52, "O6": -0.45}, "mean_basin_volumes_Å3": {"K": 20.6, "Au": 17.6, "N": 5.9, "O": 15.6}}, "ground_state": {"method": "r²SCAN", "program": "our DFT code", "energy_above_hull_meV_per_atom": 0, "magnetic_order": "none"}, "notes_on_the_results": {"notes": ["The basins leave out 4% of the cell, where the density is under 0.001 electrons per bohr³."]}, "run_times": {"this_property": ["Our DFT code, r²SCAN single point with Bader charges (36 atoms, 72 k-points): 17 s on 16 vCPUs (AMD EPYC)."]}}